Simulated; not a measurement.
{"formula": "CaNiP4O12", "space_group": "C2/c", "property": "phonon spectrum", "method": {"name": "harmonic phonons by finite displacements in r²SCAN+U", "program": "The DFT code for the forces and phonopy 4.13 for the interpolation, with our own scripts for the force constants and sums", "known_error": "In our tests of r²SCAN on magnetic insulators, mostly with a U, the highest optical frequency at Γ, without any longitudinal shift, was typically 1% from the measured one and at worst 35% (17 crystals), and the entropy, which lacks the spins' part, up to 22% too low (4)."}, "notes": ["The force constants are from frozen waves at 6 distinct wavevectors, on a superlattice that is at least 14 Å across.", "The LO–TO splitting is from Born charges and ε∞ found by perturbation theory with PBEsol+U, on the crystal as relaxed in PBEsol+U, with a U of 6.2 eV on Ni, so the longitudinal modes and the highest frequency are less sure than the rest.", "The optical frequencies at Γ are without the shift of the longitudinal modes.", "The sums over the modes are given whether or not the crystal survives to each temperature, and leave out anharmonicity, thermal expansion and the spins' part.", "An instability between the calculated wavevectors could be missed, as could a weak one to a uniform strain.", "The Debye temperature is that of a Debye spectrum with the same mean frequency, and can lie far from the usual one, which rests on the sound waves.", "Wavevectors q are in the reciprocal axes of the conventional cell.", "The remaining notes are on the crystal's structure and ground state.", "In our tests on oxides of divalent Mn or Ni, the gap in r²SCAN with a U was mostly too narrow, by up to 1.8 eV.", "r²SCAN+U can choose the wrong magnetic order, or give one to a crystal that really has none."], "caution": "Some of these results are doubtful; see the notes after them.", "structure": {"cell": {"a": 12.15, "b": 8.711, "c": 9.785, "beta": 118.21}, "sites": [["Ca", "4e", 0, 0.5509, 0.25], ["Ni", "4c", 0.25, 0.25, 0], ["P", "8f", 0.0024, 0.2195, 0.4704], ["P", "8f", 0.1919, 0.0017, 0.6975], ["O", "8f", 0.0393, 0.3609, 0.4209], ["O", "8f", 0.0583, 0.2346, 0.9266], ["O", "8f", 0.0863, 0.1188, 0.1789], ["O", "8f", 0.1227, 0.1121, 0.5512], ["O", "8f", 0.2119, 0.4163, 0.8289], ["O", "8f", 0.2356, 0.0849, 0.845]], "relaxed_in": "r²SCAN+U (U = 2.4 eV on Ni)", "starting_structure": "a calculated one from the Materials Project"}, "values": {"has_imaginary_modes": false, "highest_frequency_cm-1": 1360, "optical_frequencies_at_gamma_cm-1": [68, 76, 84, 85, 98, 101, 113, 122, 131, 138, 139, 139, 156, 169, 170, 171, 173, 181, 183, 190, 209, 211, 218, 219, 221, 224, 227, 238, 254, 255, 256, 261, 276, 282, 291, 294, 299, 312, 319, 320, 328, 334, 334, 339, 342, 371, 375, 377, 382, 397, 402, 404, 409, 422, 433, 447, 449, 458, 461, 498, 507, 507, 521, 531, 533, 538, 551, 561, 562, 584, 587, 612, 617, 664, 679, 704, 708, 741, 762, 793, 812, 896, 896, 975, 987, 1028, 1033, 1048, 1048, 1060, 1066, 1090, 1099, 1102, 1115, 1131, 1150, 1265, 1271, 1277, 1278, 1280, 1299, 1299, 1332], "highest_longitudinal_frequency_at_gamma_cm-1": 1345, "frequencies_at_zone_boundary_cm-1": {"q = (1, 0, 0)": [49, 57, 80, 87, 88, 88, 91, 99, 104, 104, 116, 127, 131, 137, 151, 156, 157, 169, 170, 183, 185, 190, 195, 200, 206, 207, 212, 226, 233, 238, 241, 249, 256, 258, 258, 273, 285, 288, 294, 304, 304, 310, 327, 335, 335, 340, 340, 353, 368, 374, 381, 388, 396, 399, 402, 411, 426, 430, 450, 451, 451, 454, 498, 504, 514, 524, 525, 542, 548, 548, 560, 566, 584, 590, 611, 617, 674, 677, 708, 711, 738, 768, 791, 806, 896, 897, 974, 989, 1041, 1053, 1056, 1060, 1066, 1094, 1097, 1101, 1110, 1115, 1128, 1146, 1265, 1266, 1278, 1280, 1281, 1296, 1307, 1360], "q = (1/2, 1/2, 1/2)": [52, 62, 75, 80, 86, 88, 88, 96, 98, 104, 112, 116, 134, 143, 146, 152, 155, 170, 174, 183, 185, 190, 192, 208, 213, 217, 220, 224, 228, 232, 235, 237, 250, 261, 262, 270, 284, 292, 292, 304, 309, 314, 329, 334, 336, 337, 339, 350, 369, 377, 377, 383, 394, 400, 403, 404, 425, 426, 449, 450, 458, 461, 508, 511, 515, 521, 529, 535, 541, 554, 563, 564, 587, 588, 614, 617, 671, 672, 705, 710, 752, 756, 800, 803, 896, 896, 980, 993, 1033, 1043, 1056, 1061, 1066, 1078, 1089, 1099, 1106, 1122, 1136, 1143, 1268, 1274, 1279, 1286, 1287, 1302, 1309, 1350], "q = (1/2, 1/2, 0)": [61, 66, 73, 79, 82, 84, 89, 94, 99, 107, 116, 127, 129, 139, 151, 152, 158, 161, 164, 180, 180, 186, 200, 203, 209, 212, 218, 228, 231, 240, 242, 244, 251, 254, 266, 272, 277, 289, 298, 305, 310, 311, 320, 333, 334, 340, 340, 356, 372, 374, 378, 389, 397, 402, 403, 410, 423, 428, 449, 451, 452, 465, 501, 506, 517, 524, 525, 528, 548, 560, 564, 566, 587, 589, 613, 617, 666, 678, 706, 709, 740, 764, 801, 805, 896, 896, 978, 986, 1034, 1049, 1057, 1062, 1064, 1085, 1090, 1099, 1113, 1127, 1129, 1144, 1266, 1272, 1274, 1277, 1295, 1299, 1315, 1345], "q = (1, 0, 1/2)": [62, 62, 68, 68, 85, 85, 101, 101, 115, 115, 122, 122, 145, 145, 150, 150, 153, 153, 164, 164, 187, 187, 201, 201, 219, 219, 223, 223, 233, 233, 240, 240, 256, 256, 264, 264, 286, 286, 302, 302, 305, 305, 331, 331, 337, 337, 344, 344, 373, 373, 382, 382, 397, 397, 407, 407, 428, 428, 451, 451, 454, 454, 511, 511, 526, 526, 529, 529, 537, 537, 564, 564, 588, 588, 613, 613, 672, 672, 711, 711, 751, 751, 801, 801, 896, 896, 985, 985, 1044, 1044, 1063, 1063, 1074, 1074, 1093, 1093, 1111, 1111, 1139, 1139, 1266, 1266, 1275, 1275, 1296, 1296, 1335, 1335], "q = (0, 0, 1/2)": [63, 63, 66, 66, 73, 73, 87, 87, 105, 105, 116, 116, 132, 132, 152, 152, 158, 158, 161, 161, 195, 195, 202, 202, 208, 208, 235, 235, 240, 240, 247, 247, 255, 255, 263, 263, 291, 291, 298, 298, 306, 306, 330, 330, 336, 336, 342, 342, 367, 367, 385, 385, 399, 399, 406, 406, 429, 429, 448, 448, 460, 460, 508, 508, 518, 518, 536, 536, 551, 551, 562, 562, 584, 584, 616, 616, 672, 672, 706, 706, 760, 760, 802, 802, 896, 896, 992, 992, 1035, 1035, 1049, 1049, 1064, 1064, 1100, 1100, 1111, 1111, 1144, 1144, 1270, 1270, 1278, 1278, 1297, 1297, 1333, 1333]}, "dispersion_cm-1": {"(ζ, 0, 0)": {"ζ = 0": [0, 0, 0, 68, 76, 84, 85, 98, 101, 113, 122, 131, 138, 139, 139, 157, 169, "…", 1278, 1280, 1299, 1299, 1332], "ζ = 1/2*": [28, 43, 60, 68, 81, 87, 93, 99, 101, 101, 114, 131, 136, 146, 149, "…", 1281, 1285, 1291, 1303, 1349], "ζ = 1": [49, 57, 80, 87, 88, 88, 91, 99, 104, 104, 117, 127, 131, 137, 151, "…", 1280, 1281, 1296, 1307, 1360]}, "(0, ζ, 0)": {"ζ = 0": [0, 0, 0, 68, 76, 84, 85, 98, 101, 114, 122, 132, 138, 139, 139, 156, 169, "…", 1280, 1283, 1299, 1332, 1345], "ζ = 1/2*": [58, 67, 73, 79, 79, 82, 94, 100, 106, 108, 120, 122, 137, 140, 145, "…", 1277, 1288, 1301, 1318, 1351], "ζ = 1": [49, 57, 80, 87, 88, 88, 91, 99, 104, 104, 117, 127, 131, 137, 151, "…", 1280, 1281, 1296, 1307, 1360]}, "(0, 0, ζ)": {"ζ = 0": [0, 0, 0, 68, 76, 84, 88, 98, 101, 113, 122, 131, 139, 139, 139, 156, 169, "…", 1278, 1299, 1299, 1330, 1332], "ζ = 1/4*": [31, 41, 44, 70, 74, 85, 93, 94, 97, 101, 122, 130, 133, 136, 149, "…", 1279, 1298, 1298, 1332, 1333], "ζ = 1/2": [63, 63, 66, 66, 73, 73, 87, 87, 105, 105, 116, 116, 132, 132, 152, 152, 158, 158, 161, 161, 195, 195, 202, 202, 208, 208, 235, 235, 240, 240, "…", 1144, 1144, 1270, 1270, 1278, 1278, 1297, 1297, 1333, 1333]}}, "density_of_states": {"bin_width_cm-1": 100, "percent_of_modes": [8, 14, 15, 13, 8, 11, 4, 4, 3, 2, 7, 4, 5, 2]}, "mean_frequency_cm-1": 521, "mean_frequency_by_element_cm-1": {"Ca": 231, "Ni": 212, "P": 642, "O": 531}, "debye_temperature_of_the_mean_frequency_K": 1000, "widest_gap_cm-1": 114, "branch_groups": [{"branches": 48, "range_cm-1": [0, 357], "kinetic_energy_percent": {"O": 63, "P": 13, "Ni": 12, "Ca": 12}}, {"branches": 8, "range_cm-1": [366, 411], "kinetic_energy_percent": {"O": 78, "P": 17}}, {"branches": 2, "range_cm-1": [422, 433], "kinetic_energy_percent": {"O": 92}}, {"branches": 4, "range_cm-1": [447, 465], "kinetic_energy_percent": {"O": 57, "P": 41}}, {"branches": 10, "range_cm-1": [498, 566], "kinetic_energy_percent": {"O": 76, "P": 23}}, {"branches": 2, "range_cm-1": [582, 590], "kinetic_energy_percent": {"O": 71, "P": 28}}, {"branches": 2, "range_cm-1": [611, 617], "kinetic_energy_percent": {"O": 80, "P": 19}}, {"branches": 2, "range_cm-1": [664, 680], "kinetic_energy_percent": {"O": 54, "P": 45}}, {"branches": 2, "range_cm-1": [704, 713], "kinetic_energy_percent": {"P": 61, "O": 39}}, {"branches": 2, "range_cm-1": [738, 768], "kinetic_energy_percent": {"O": 54, "P": 46}}, {"branches": 2, "range_cm-1": [791, 812], "kinetic_energy_percent": {"P": 69, "O": 31}}, {"branches": 2, "range_cm-1": [895, 897], "kinetic_energy_percent": {"O": 87, "P": 13}}, {"branches": 2, "range_cm-1": [974, 1000], "kinetic_energy_percent": {"O": 77, "P": 23}}, {"branches": 12, "range_cm-1": [1028, 1150], "kinetic_energy_percent": {"O": 77, "P": 23}}, {"branches": 8, "range_cm-1": [1264, 1360], "kinetic_energy_percent": {"O": 59, "P": 41}}], "zero_point_energy_meV_per_atom": 96.9, "vibrational_free_energy_meV_per_atom": {"50 K": 97, "100 K": 95, "200 K": 88, "298 K": 75, "600 K": 3, "1000 K": -143}, "vibrational_entropy_J_per_K_mol_atoms": {"50 K": 1.1, "100 K": 4.0, "200 K": 10.4, "298 K": 15.9, "600 K": 29.0, "1000 K": 40.4}, "isochoric_heat_capacity_J_per_K_mol_atoms": {"50 K": 2.4, "100 K": 6.3, "200 K": 12.2, "298 K": 15.8, "600 K": 21.2, "1000 K": 23.3}, "isochoric_specific_heat_at_298_K_J_per_g_K": 0.685, "mean_on_site_force_constant_N_per_m": {"Ca": 151, "Ni": 184, "P": 1039, "O": 395}, "rms_displacement_along_one_axis_at_298_K_Å": null, "rms_displacement_along_one_axis_at_0_K_Å": {"Ca": 0.048, "Ni": 0.041, "P": 0.042, "O": 0.061}, "rms_displacement_by_axis_at_298_K_Å": null}, "ground_state": {"method": "r²SCAN+U", "program": "dft", "energy_above_hull_meV_per_atom": 2, "magnetic_order": "antiferromagnetic"}, "notes_on_the_results": {"notes": ["The zone's boundary is listed only where a wave doubles the cell. The softest mode there has 61% of its kinetic energy on O and 30% on P. O moves furthest.", "In the interpolation, a few waves near zero frequency give 18% of the atoms' mass-weighted mean square displacement when warm. So the displacements at 298 K are unsettled and may be far off, and those at 0 K and the sums at 50 to 200 K are less sure than the rest.", "The forces are those of its calculated antiferromagnetic order at 0 K.", "The dispersion's lines are in the reciprocal axes of the conventional cell, and run from Γ up to the wave that doubles the primitive cell. A point with * is interpolated, which is least sure for the lowest branches, and can make a real mode imaginary. At ζ = 0 the longitudinal modes have their shift for that direction. Here the interpolation may well make the lowest modes too soft. Only the lowest and the highest modes are listed, and … stands for the rest."]}, "run_times": {"this_property": ["r²SCAN+U single point, 254 runs (spin-polarised): from 30 s (36 atoms, 32 k-points) to 2.1 min (72 atoms, 16 k-points) on 16 vCPUs (AMD EPYC), summing to 4.8 h.", "PBEsol+U single point, 2 runs (36 atoms, spin-polarised): 8 s (3×3×3 k-mesh) and 33 s (84 k-points) on 16 vCPUs (AMD EPYC).", "PBEsol+U relaxation (36 atoms, 3×3×3 k-mesh, spin-polarised, 7 steps): 28 s on 16 vCPUs (AMD EPYC).", "PBEsol+U single point with band energies, 2 runs (36 atoms, 84 k-points, spin-polarised): 49 s (bands at 54 k-points) and 87 s (bands at 132 k-points) on 16 vCPUs (AMD EPYC).", "PBEsol+U DFPT permittivity and Born charges with their ground state (36 atoms, 3×3×3 k-mesh, further k-points of its own for the field's response, spin-polarised): 93 s on 16 vCPUs (AMD EPYC).", "phonopy, phonon spectrum and thermal properties from given force constants (36 atoms): 19 s on 4 vCPUs (AMD EPYC).", "phonopy, phonon density of states from given force constants (36 atoms): 8 s on 4 vCPUs (AMD EPYC).", "phonopy, phonon dispersion from given force constants (36 atoms): 2 s on 4 vCPUs (AMD EPYC).", "Together these used 78 vCPU-hours."]}}